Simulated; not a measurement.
{"formula": "KSrTbBr6", "space_group": "P-31c", "property": "effective masses", "method": {"name": "r²SCAN+rVV10 without spin–orbit coupling or phonons, as the bare bands' conductivity masses, averaged over each edge's carriers at 300 K", "program": "Our DFT code and BoltzTraP2 26.3.1"}, "notes": ["A carrier's mass is the harmonic mean over directions.", "The distance to the next band is the least at one k-point, among the states within 0.1 eV of the edge.", "Real 4f levels, which are left out, can lie within the gap, and then take the place of a band edge.", "The remaining notes are on the crystal's structure and ground state.", "Tb is calculated as trivalent, with its 4f electrons held in the core, so their moment and levels are left out. Its PAW file is pslibrary's, regenerated with an added f projector that was set by agreement with VASP.", "The gap in r²SCAN+rVV10 is usually too narrow, but the 4f levels that are left out, above all Pr's and Tb's, can really lie inside a wide gap, and make the real one narrower still."], "caution": "Some of these results are doubtful; see the notes after them.", "structure": {"cell": {"a": 7.59, "c": 13.331}, "sites": [["K", "2b", 0, 0, 0], ["Sr", "2c", "1/3", "2/3", 0.25], ["Tb", "2d", "2/3", "1/3", 0.25], ["Br", "12i", 0.0229, 0.3745, 0.6283]], "relaxed_in": "r²SCAN+rVV10", "starting_structure": "a calculated one from the Alexandria database"}, "values": {"electron_mass_mₑ": 3.5, "electron_masses_by_direction_mₑ": {"in the ab plane": 2.5, "along c": 15}, "electron_density_of_states_mass_mₑ": 6.4, "effective_density_of_conduction_states_at_300_K_per_cm3": 4.1e+20, "conduction_bottom_at": "M", "distance_to_the_next_conduction_band_eV": 0.0, "hole_mass_mₑ": 3.1, "hole_masses_by_direction_mₑ": {"in the ab plane": 11, "along c": 1.3}, "hole_density_of_states_mass_mₑ": 5.0, "effective_density_of_valence_states_at_300_K_per_cm3": 2.8e+20, "valence_top_at": "Γ", "distance_to_the_next_valence_band_eV": 0.0}, "ground_state": {"method": "r²SCAN+rVV10", "program": "our DFT code", "energy_above_hull_meV_per_atom": 38, "magnetic_order_without_4f_moments": "none"}, "notes_on_the_results": {"on_the_method": {"known_error": "We have no test on bands as narrow as its electrons' and holes', whose masses depend strongly on the functional, and whose real carriers often hop as small polarons."}}, "run_times": {"this_property": ["Our DFT code, r²SCAN+rVV10 single point with band energies, 5 runs (18 atoms, 18 k-points): from 13 s (bands at 18 k-points) to 61 s (bands at 320 k-points) on 16 vCPUs (Intel Xeon), summing to 3.4 min.", "BoltzTraP2, band interpolation and Boltzmann transport (18 atoms, 17 bands, 324 irreducible k-points): 5 s on 4 vCPUs (AMD EPYC).", "Together these used 54 vCPU-minutes."]}}